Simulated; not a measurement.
{"film": "amorphous GeO₂", "guest": "Ba", "charge": "+2", "method": "Plane-wave PAW DFT in our DFT code, at Γ, in fixed periodic cells with one added atom of the guest. Many starts were proposed by a learned potential, and r²SCAN found every structure here, with a cutoff of 330 eV, coarse grids and a held total spin. Energies are single points at those structures, with a free spin and the program's search for lower electronic states, in r²SCAN, r²SCAN+rVV10 and PBEsol at 570 eV, and in HSE06 and DD-PBE0 at 510 eV. (The cutoffs are smooth, and the program's warnings quote their upper ends, 10% higher.) Another method may prefer another site, spin or path than r²SCAN's. DD-PBE0 is PBE0 with 1/ε∞ of exact exchange, here 0.4. A full shell with a wide gap was tested for a magnetic state only in r²SCAN. There is no spin–orbit coupling, and no thermal or zero-point term. A cell's highest filled and lowest empty Kohn–Sham levels are given where they lie at the guest, shifted for its images, which can put them outside the gap.", "cells": "The film is modelled by 6 periodic cells, with no surface, which were chosen from 11 for a low energy and a wide gap. First the learned potential PET-MAD-S 1.6 quenched them from the melt at a median rate of about 60 K/ps, with springs to keep hot anions from pairing. r²SCAN, in an earlier build of our DFT code, then aged each by keeping whichever of over 100 local disturbances lowered it, and r²SCAN+rVV10 relaxed it to zero stress. This record uses 2 of them.", "check_against_measurements": "This film and charge haven't been checked. In the method's main check, which it missed, singly charged ions' barriers in SiO₂ and As₂Se₃ were about a quarter too low. Six looser comparisons were from 56% too low to 31% too high, and four disputed or doubtful measurements were missed by factors of 2 to 9.", "known_errors": "Cells' barriers scatter by a median 21% of their mean. A missed chain leaves a barrier too high, and a missed site too low. Searched twice as hard from another seed, 11 barriers under 2.8 eV moved by a mean of 7% (37% at worst). Higher ones are usually too high: 11 moved by a mean of 12% (39% at worst), mostly downwards. The RPA, at r²SCAN's structures, differed from 113 full shells' barriers by a mean of 4%, and VASP's r²SCAN from 14 barriers by 1%. In cells four times as large, 9 barriers at charge +1 moved by a mean of 1.4%, and 3 other saddles weren't found again. Real films have rarer and deeper traps, and other defects, than a few small cells do.", "film_alone": {"atoms_in_a_cell": {"Ge": 36, "O": 72}, "density_g_per_cm3": 3.45, "r²SCAN_permittivity_at_Γ_as_a_median_of_three_cells": {"static": 5.12, "optical": 2.5}, "gap_at_Γ_eV": {"r²SCAN": 4.08, "r²SCAN+rVV10": 4.04, "PBEsol": 3.39, "HSE06": 5.33, "DD-PBE0": 7.73}}, "definitions": "A cell's barrier is the highest top on the lowest chain of hops found that takes the guest from its lowest site to a site at least 10 Å away, and counts from the lowest site. The search, in r²SCAN, pulled the guest from the low sites in many directions, ran elastic bands between some of them, converged the saddles that mattered, and relaxed to both sides of each. The other methods were run only at the first site and r²SCAN's one or two highest tops, so they can miss their own highest. It's that atom's own barrier, with no field and no other defect. The charge is the whole cell's, and the barrier has no correction for its images. The film's strain energy is that of its atoms as they stand, with the guest taken away, over the untouched film. Its lasting change compares the last site with the first, each emptied and relaxed. Two of the film's atoms count as bonded up to 0.33 Å over their covalent radii's sum, unless both are Si, Ge, B or P and they share two or more N, O or C neighbours. A bond is listed as broken or made only if their distance also changes by over 0.5 Å, and a metal's contacts with metals, Si or Ge aren't listed.", "this_charge's_mean_energy_over_the_stablest_at_mid-gap_eV": {"r²SCAN": 0.0, "HSE06": 0.0}, "mean_barrier_eV": {"r²SCAN": 0.85, "r²SCAN+rVV10": 0.86, "PBEsol": 0.8, "HSE06": 0.83, "DD-PBE0": 0.85}, "methods_spread_percent_of_r²SCAN's": 7, "methods_agree_on_the_cells'_order": true, "rates": {"about": "log₁₀ of the rate a second of such a move, from each method's mean barrier, with an assumed prefactor of 10¹³ a second, no field, and the film and the charge unchanged. An error of 0.2 eV is 1.5 powers of ten at 400 °C.", "100 °C": {"r²SCAN": 1.5, "r²SCAN+rVV10": 1.4, "PBEsol": 2.2, "HSE06": 1.8, "DD-PBE0": 1.5, "r²SCAN's_slowest_and_fastest_cells": [0.5, 2.5]}, "400 °C": {"r²SCAN": 6.6, "r²SCAN+rVV10": 6.6, "PBEsol": 7.0, "HSE06": 6.8, "DD-PBE0": 6.6, "r²SCAN's_slowest_and_fastest_cells": [6.1, 7.2]}}, "by_cell": {"cell 1": {"search": "195 pulls and 10 bands met 31 sites and 8 converged saddles, in 4,443 force calls, of which the last 3,733 gained little or nothing.", "barrier_eV": {"r²SCAN": 0.93, "r²SCAN+rVV10": 0.99, "PBEsol": 0.87, "HSE06": 0.84, "DD-PBE0": 0.84}, "r²SCAN": {"lowest_site": {"film's_bonds_changed": "none", "neighbours_Å": "O 2.87, O 2.92, O 2.92, O 2.94, O 2.96, O 3.06, O 3.36", "guest's_Bader_charge_e": 1.77, "cell's_moment_μB": 0, "film's_strain_energy_eV": 0.89, "atoms_within_3.6_Å_of_the_guest_xyz": "O -0.84 2.31 1.48; O -1.65 -0.71 -2.30; O 1.72 2.16 0.94; O -2.72 -0.91 0.65; O 0.52 -0.86 2.78; O -1.67 1.89 -1.74; O 3.20 -0.93 -0.43; O -1.46 -3.18 -0.45"}, "highest_top": {"distance_from_the_lowest_site_Å": 9.9, "film's_bonds_changed_since_then": "none", "neighbours_Å": "O 2.67, O 2.71, O 2.76, O 3.29", "guest's_Bader_charge_e": 1.79, "cell's_moment_μB": 0, "film's_strain_energy_eV": 0.94, "atoms_within_3.6_Å_of_the_guest_xyz": "O 1.64 1.67 1.30; O -2.09 1.10 -1.33; O -1.33 2.15 1.11; O -2.33 0.11 2.32; Ge -2.46 2.46 -0.22"}, "hops": [{"top_eV": 0.62, "neighbours_at_the_top_Å": "O 2.70, O 2.76, O 2.77, O 2.88, O 2.99, O 3.09, O 3.18, O 3.31", "next_site_eV": 0.51, "neighbours_there_Å": "O 2.76, O 2.77, O 2.81, O 2.83, O 2.99, O 3.06, O 3.09, O 3.16, O 3.33", "guest_moves_Å": 6.0, "film's_largest_move_Å": 0.6, "lesser_sites_passed": 3}, {"top_eV": 0.62, "neighbours_at_the_top_Å": "O 2.75, O 2.80, O 2.84, O 2.90, O 3.00, O 3.21, O 3.27, O 3.37, O 3.40", "next_site_eV": 0.35, "neighbours_there_Å": "O 2.60, O 2.75, O 2.83, O 2.83, O 2.93, O 2.99, O 3.18, O 3.35", "guest_moves_Å": 4.0, "film's_largest_move_Å": 0.4, "lesser_sites_passed": 2}, {"top_eV": 0.93, "neighbours_at_the_top_Å": "O 2.67, O 2.71, O 2.76, O 3.29", "next_site_eV": 0.59, "neighbours_there_Å": "O 2.75, O 2.78, O 2.81, O 3.03, O 3.05, O 3.23", "guest_moves_Å": 4.7, "film's_largest_move_Å": 0.6, "lesser_sites_passed": 1}], "film's_bonds_changed_at_the_end": "none", "lasting_change_in_the_film_eV": 0.0}}, "cell 2": {"search": "239 pulls and 11 bands met 28 sites and 9 converged saddles, in 4,662 force calls, of which the last 3,654 gained little or nothing.", "barrier_eV": {"r²SCAN": 0.77, "r²SCAN+rVV10": 0.73, "PBEsol": 0.72, "HSE06": 0.83, "DD-PBE0": 0.87}, "r²SCAN": {"lowest_site": {"film's_bonds_changed": "none", "neighbours_Å": "O 2.77, O 2.88, O 2.90, O 2.93, O 2.95, O 2.96, O 2.99", "guest's_Bader_charge_e": 1.76, "cell's_moment_μB": 0, "film's_strain_energy_eV": 1.12, "atoms_within_3.6_Å_of_the_guest_xyz": "O 1.12 1.56 -2.00; O 1.36 1.02 2.32; O 0.28 -2.05 -2.03; O -0.86 -0.49 2.76; O 1.04 2.74 0.37; O -1.81 1.73 1.59; O 2.54 -1.07 -1.17; Ge 0.82 -0.33 3.37; Ge 2.12 2.67 -1.01"}, "highest_top": {"distance_from_the_lowest_site_Å": 8.5, "film's_bonds_changed_since_then": "none", "neighbours_Å": "O 2.67, O 2.72, O 2.73, O 3.01, O 3.04", "guest's_Bader_charge_e": 1.75, "cell's_moment_μB": 0, "film's_strain_energy_eV": 1.16, "atoms_within_3.6_Å_of_the_guest_xyz": "O 1.12 2.41 0.20; O -0.78 -1.45 -2.16; O -0.19 -2.00 1.85; O -2.16 -2.09 0.06; O -1.19 1.07 -2.59; Ge -1.41 -2.87 -1.31; O -3.21 1.11 -0.72; O -1.29 3.17 -0.95; Ge 0.46 3.33 -1.19"}, "hops": [{"top_eV": 0.53, "neighbours_at_the_top_Å": "O 2.81, O 2.90, O 3.17, O 3.22, O 3.34", "next_site_eV": 0.31, "neighbours_there_Å": "O 2.80, O 2.91, O 3.04, O 3.06, O 3.11, O 3.18", "guest_moves_Å": 6.9, "film's_largest_move_Å": 0.4, "lesser_sites_passed": 2}, {"top_eV": 0.77, "neighbours_at_the_top_Å": "O 2.67, O 2.72, O 2.73, O 3.01, O 3.04", "next_site_eV": 0.42, "neighbours_there_Å": "O 2.62, O 2.71, O 2.71, O 2.73, O 2.87, O 2.89, O 2.90", "guest_moves_Å": 4.8, "film's_largest_move_Å": 0.4, "lesser_sites_passed": 1}, {"top_eV": 0.62, "neighbours_at_the_top_Å": "O 2.65, O 2.67, O 2.73, O 2.73, O 2.85, O 2.99, O 3.09, O 3.30, O 3.37", "next_site_eV": 0.52, "neighbours_there_Å": "O 2.66, O 2.69, O 2.71, O 2.76, O 2.80, O 2.87, O 2.92, O 2.94, O 2.99", "guest_moves_Å": 2.1, "film's_largest_move_Å": 0.7}], "film's_bonds_changed_at_the_end": "none", "lasting_change_in_the_film_eV": 0.0}}}, "run_times": ["further relaxations at one charge, in r²SCAN at the searches' cutoff, in our DFT code, 2 runs (109 atoms): 56 to 61 s each on one H100.", "a stretch of the search for hops, in r²SCAN at the searches' cutoff, in our DFT code, 2 runs (109 atoms): 468 to 530 s each on one H100.", "bands that could complete a lower chain, in r²SCAN at the searches' cutoff, in our DFT code (109 atoms): 29 s on one H100.", "single points in r²SCAN, with the search for lower states, in our DFT code, 4 runs (108 to 109 atoms): 140 to 420 s each on 8 vCPUs (AMD EPYC 9755).", "single points in r²SCAN, then r²SCAN+rVV10, then PBEsol, with the search for lower states, in our DFT code, 5 runs (109 atoms): 86 to 137 s each on 8 vCPUs (AMD EPYC 9755).", "single points in HSE06, then DD-PBE0, with the search for lower states, in our DFT code, 5 runs (109 atoms): 16 to 19 s each on one H100.", "relaxations of the film with the guest taken out, in r²SCAN at the searches' cutoff, in our DFT code, 2 runs (108 atoms): 197 to 345 s each on 4 vCPUs (AMD EPYC 9755)."]}